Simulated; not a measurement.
{"formula": "MnNb3O8", "space_group": "Cm", "property": "band gap", "method": {"name": "HSE06, without phonons or spin–orbit coupling", "program": "dft", "known_error": "In our tests on 44 magnetic insulators of 3d metals, HSE06 missed the measured gap, mostly an edge of absorption, by 0.7 eV on average, and was usually too wide."}, "notes": ["The least direct gap is taken within one spin.", "Whether the gap is direct is judged in the zone of the magnetic cell, which is twice as large as the crystal's primitive cell and folds its bands.", "An atomic sphere holds only a third to three quarters of a 4d or 5d ion's spin.", "The remaining notes are on the crystal's structure and ground state.", "r²SCAN+U can choose the wrong magnetic order, or give one to a crystal that really has none."], "caution": "Some of these results are doubtful; see the notes after them.", "structure": {"cell": {"a": 12.959, "b": 3.888, "c": 6.83, "beta": 106.57}, "sites": [["Mn", "2a", 0, 0, 0], ["Nb", "2a", 0.092, 0, 0.5745], ["Nb", "2a", 0.2941, 0, 0.0064], ["Nb", "2a", 0.3884, 0, 0.5887], ["O", "2a", 0.0627, 0, 0.3051], ["O", "2a", 0.144, 0, 0.9163], ["O", "2a", 0.2479, 0, 0.6469], ["O", "2a", 0.3306, 0, 0.2995], ["O", "2a", 0.4349, 0, 0.9142], ["O", "2a", 0.5534, 0, 0.6014], ["O", "2a", 0.8178, 0, 0.001], ["O", "2a", 0.9339, 0, 0.6187]], "relaxed_in": "r²SCAN+U (U = 1.7 eV on Mn)", "starting_structure": "a calculated one from the Alexandria database"}, "values": {"band_gap_eV": 0.65, "gap_type": "between opposite spins", "least_direct_gap_eV": 0.81, "sizes_of_the_largest_moments_within_atomic_spheres_μB": {"Mn": 4.08, "Nb": 0.33}}, "ground_state": {"method": "r²SCAN+U", "program": "dft", "energy_above_hull_meV_per_atom": 60, "band_gap_eV": 0.08, "magnetic_order": "ferrimagnetic", "kind_of_order_is_decided_in_this_method": false}, "notes_on_the_results": {"notes": ["The valence top is in the majority spin, and the conduction bottom in the other.", "HSE06 can hold up moments and open a false gap in a compound of a 4d or 5d metal that is really a metal, as many ruthenates and molybdates are.", "The remaining notes are on the crystal's structure and ground state.", "The magnetic order is undecided, since the lowest states are too close to rank with confidence."]}, "run_times": {"this_property": ["HSE06 single point with band energies, 5 runs (24 atoms, 3×3×3 k-mesh, spin-polarised): from 2.3 min (bands at 14 k-points) to 2.5 min (bands at 17 k-points) on 16 vCPUs (AMD EPYC), summing to 12 min.", "PBEsol+U single point, 2 runs (24 atoms, 12 k-points, spin-polarised): 17 to 18 s each on 4 vCPUs (AMD EPYC).", "PBEsol+U search for the lowest filling of the orbitals (24 atoms, 12 k-points, spin-polarised, light settings): 97 s on 4 vCPUs (AMD EPYC).", "Together these used 3.3 vCPU-hours."]}}